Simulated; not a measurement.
{"film": "amorphous In₂O₃", "defect": "a doubly ionised oxygen vacancy", "series": "Oxygen vacancies in whole cells of amorphous In–Ga–Zn oxides, from film to film", "method": "Plane-wave PAW DFT in our DFT code, at the one k-point (¼, ¼, ¼) and at the film's own fixed lattice. r²SCAN found the structures, with the middle of a smooth cutoff at 330 eV in the searches and then at 540 eV. HSE06, DD-PBE0 and HISS are single points at those structures, at 510 eV. DD-PBE0 has 1/ε∞ = 0.243 of exact exchange, by the film's calculated ε∞, and HISS is a double range-separated hybrid. An even number of electrons was relaxed without spin, and then tested for a lower magnetic state in r²SCAN, but not in the hybrids. \"HSE06, relaxed\" has each structure converged again in HSE06. The search alone was at the k-point (½, ½, ½). A site is named by the metals about its O in the perfect film. A vacancy's site is the O's place that is left over when all O are matched to those by the least movement. The vacancy was relaxed at every O, and again with each near O halfway into it. Further starts came from a learned potential, which relaxed nine hard shakes at every O, and annealed the 16 lowest sites for 16 ps at up to 900 K. The neutral vacancy was relaxed at every O and about the lowest ionised forms, with metals drawn together, but had no anneal of its own, which may raise the level. A neutral form counts only if it keeps its electrons, though one that gives them to the conduction band may lie lower. A minimum or a hop wasn't kept if its atoms that move over 0.5 Å (16 or more, for a neutral form) form a chain across the cell, and so join their own images. A glass can relax for good when it's disturbed. So at low or limiting minima the defect was undone and the film relaxed, and any gain of over 0.05 eV was added back there, and at each minimum that is nearer to that film than to the first. That test can miss a gain, so a low site may still owe some of its depth to one. It can also find a gain that a form hadn't taken, which puts that form too high. A vacancy's O was put back in its own place and in other holes, 24 of them for the lowest sites. A minimum's chain across the cell was counted from the first film. But once the search had ended, up to two refused minima of charge +2 were tested further, if they lay over 0.05 eV under the lowest and had no chain as counted from a film that had relaxed for good. Each was kept if it stayed that low after more tests for a gain, and also after allowing for its change against plain vacancies in a cell four times as large. A gain that those tests found was also added back at any kept minimum that is nearer to its film than to every earlier one. The table's energies are r²SCAN single points at 540 eV on the search's structures. An O's lowest minimum may also be one that the search for hops came upon, and the low sites were searched hardest. The cell's lowest were relaxed again at 540 eV. A linear fit of ours, of the hybrids' energies to interatomic distances, then picked any further minima of charge +2 that a hybrid might put under the lowest, and up to three of those were converged too. One was passed over if it lay in another relaxed film, or if its own or a neighbour's undoing showed a gain in r²SCAN, or by that fit one of over half its depth in a hybrid. No value is the fit's. A formation energy has the Fermi level at the same method's conduction edge, with the atoms at rest, counts O from ½O₂ and H from ½H₂, and has Kumagai and Oba's correction for a charge's images, as the mean over the cell's converged structures at that charge. The level is the Fermi level at which the lowest forms that were found at the two charges tie, wherever they lie in the cell. It's counted from that edge, so one in the gap is negative. Lengths, charges and harmonic wavenumbers are r²SCAN's. In, Ga and Zn count as bonded to O within 2.65, 2.35 and 2.5 Å, and to H within 2.45, 2.2 and 2.25. A bond to O is broken or made if it passes that by 0.15 Å on both sides.", "film's_making": "The film is modelled by 7 cubic, periodic and stoichiometric cells of 180 atoms, with no surface and no hydrogen of their own. A learned potential cooled each from a melt, at 30 K/ps from 1,900 to 700 K, at no pressure. Most compositions were cooled more slowly, but those like this one then tend to crystallise. 5 more of this film's cells were dropped for beginning to crystallise. r²SCAN relaxed the cells to zero pressure, though a cube keeps a shear stress of about 1 GPa, and aged them: it put a vacancy (neutral, and +2) or a proton at each O, or a hydride beside each metal atom, relaxed, undid that and relaxed again, and kept any form that was over 0.04 eV lower with no O–O or metal–metal bond. A wider search can still find lower ones. A sputtered or ALD film isn't made so, and its structure may differ.", "known_errors": "In six cells of different compositions, r²SCAN's search for the ionised vacancy went on with more starts at every O, about 65% more hops and a longer anneal at 1,000 K, which lowered the lowest site in two, by 0.05 and 0.15 eV (2 and 10% of the long-range barrier). None of those cells was of lowered density. A minimum that is nearer to several relaxed films than to the first takes the greatest of their gains, which may be too much. At the search's own sites every method takes r²SCAN's gain, which the lowest has in about a third of the cells. Some of a site's depth in a hybrid may be a gain of the film's that r²SCAN lacks. The remaining tests were of defects at single sites in such films. Forms in five compositions were relaxed again in cells eight times as large, in r²SCAN at the lower cutoff and with no new search. Some bare vacancies then gave their electrons to the band, and fell by 0.4 to 1.5 eV (30% of r²SCAN's gap or more), so the small cell can hold forms that a film wouldn't. They were all three neutral ones whose filled level lay within 0.3 eV of the conduction edge, three of 13 from there to 0.7, and seven of nine at +1 within 0.6, but none of 13 deeper forms. With electrons kept at the defect, 39 levels moved by 0.05 eV (root mean square; 4% of that gap), and 81 formation energies by 0.06, but 20 others, in which more than five atoms move over 0.5 Å, by 0.18 (15%). At the same structures, 16 r²SCAN levels differed in VASP by 0.04 eV, and 40 formation energies by 0.07 (root mean squares; 3 and 5% of the gap). From each method's conduction edge, 29 levels lay on average 0.57 eV higher in r²SCAN than in the RPA with G₀W₀'s edge, and 0.40 higher in HSE06 (19 and 14% of G₀W₀'s gap). DD-PBE0's and HISS's differed from the RPA's by 2 and 5% of it (root mean squares), though their gaps are 17% wider.", "lab_check": "We found no measured thermodynamic level or formation energy of this defect in an amorphous film, so those and their trends with composition are unchecked. In crystalline ZnO, each method makes the vacancy deep, with no stable +1 charge, as is observed. Its filled level's depth there was 32% (1.0 eV) less than its absorption peak's energy in HSE06, which misses our bar of 0.8 eV, and 9 to 11% less in DD-PBE0 and HISS. With no bar set, 53 neutral vacancies' filled levels in amorphous InGaZnO₄ were compared with the mean optical depths of states in two sorts of transistor, which were put down to vacancies only by comparison with DFT. On average HSE06's were 17 and 31% too shallow, DD-PBE0's 36 and 13% too deep, and HISS's within 15%. HSE06's gap of amorphous InGaZnO₄ is 21% under measured ones, and DD-PBE0's and HISS's are 8 to 9% over.", "cell": {"name": "cell 5", "atoms": "In72 O108", "side_Å": 13.43, "film's_density_g/cm³": 6.77, "defects_per_cm³": "4e+20"}, "table_in_r²SCAN": {"columns": "the O that was taken out and its metals; after a plain relaxation, the O whose place is vacant, the furthest move of an atom in Å and the energy; and the energy of the lowest minimum that was found with the first O's place vacant. Energies are in eV, over the table's lowest.", "rows": ["72 In4 72 0.5 1.36 1.36", "73 In4 73 0.8 1.54 1.54", "74 In4 74 0.5 2.17 2.15", "75 In4 75 0.9 1.85 1.85", "76 In4 76 0.4 1.79 1.02", "77 In4 140 2.5 1.28 none", "78 In4 95 1.4 1.12 0.67", "79 In4 97 1.8 0.34 none", "80 In3 80 1.4 1.45 1.45", "81 In3 81 1.4 1.62 1.62", "82 In4 99 1.8 0.70 0.91", "83 In5 99 1.8 1.90 2.15", "84 In4 84 0.9 1.56 1.56", "85 In4 85 0.7 1.63 1.55", "86 In4 86 0.7 2.11 2.11", "87 In4 87 0.4 1.79 1.55", "88 In4 153 1.5 0.19 0.00", "89 In4 89 0.9 0.93 0.79", "90 In4 90 0.6 1.39 1.38", "91 In4 91 0.4 2.02 1.99", "92 In4 92 0.5 1.68 1.62", "93 In4 93 0.5 1.52 1.52", "94 In3 94 0.3 1.53 1.53", "95 In4 95 1.3 1.12 0.86", "96 In3 96 0.9 2.08 2.06", "97 In4 97 1.2 0.34 0.02", "98 In4 98 0.3 1.94 1.73", "99 In3 99 1.2 0.70 0.48", "100 In3 100 0.9 1.03 0.59", "101 In3 101 0.3 1.83 1.08", "102 In4 102 0.5 1.76 1.76", "103 In4 103 1.1 1.67 1.67", "104 In4 104 0.5 1.90 1.90", "105 In4 105 0.6 1.81 1.80", "106 In4 106 1.1 0.47 0.47", "107 In4 107 0.7 2.12 2.12", "108 In3 174 1.6 0.26 0.36", "109 In3 109 0.9 1.59 1.59", "110 In4 131 1.7 0.81 none", "111 In3 174 2.5 0.26 1.98", "112 In3 112 0.4 1.42 1.42", "113 In4 113 1.1 1.90 1.90", "114 In4 114 0.8 1.48 1.48", "115 In4 115 0.8 1.62 1.62", "116 In4 153 2.9 0.19 none", "117 In4 117 0.8 1.53 1.53", "118 In3 118 0.5 0.80 0.71", "119 In4 119 0.6 1.53 1.53", "120 In3 131 2.0 0.62 1.23", "121 In3 174 2.0 0.26 1.50", "122 In3 122 0.8 1.54 1.54", "123 In4 123 0.5 2.05 2.02", "124 In4 124 0.6 1.38 1.38", "125 In4 125 0.5 1.14 1.14", "126 In3 97 2.2 0.29 none", "127 In3 127 0.7 1.90 1.90", "128 In4 128 0.6 1.06 1.02", "129 In4 95 1.9 1.40 none", "130 In3 130 0.9 0.40 0.35", "131 In5 131 1.2 0.81 0.54", "132 In4 132 0.4 0.67 0.31", "133 In3 133 0.9 1.68 1.65", "134 In4 134 0.9 1.47 1.13", "135 In4 135 1.1 0.81 0.67", "136 In4 136 0.6 1.58 1.58", "137 In4 106 2.8 0.47 2.14", "138 In4 138 0.5 1.74 1.71", "139 In4 162 2.7 0.31 0.92", "140 In3 140 1.0 1.28 1.28", "141 In4 153 2.7 0.19 none", "142 In3 142 0.8 1.02 1.02", "143 In4 143 0.7 0.92 0.92", "144 In4 144 0.4 1.79 1.79", "145 In4 145 0.9 1.46 1.46", "146 In4 146 0.6 2.12 1.49", "147 In4 147 1.4 1.22 1.22", "148 In4 148 1.0 2.95 2.95", "149 In3 149 0.6 2.03 1.67", "150 In3 150 1.2 0.74 0.74", "151 In4 151 0.8 2.41 2.07", "152 In4 152 0.5 2.12 1.49", "153 In4 153 1.1 0.19 0.19", "154 In3 162 3.0 0.31 none", "155 In4 162 2.2 0.37 none", "156 In4 156 0.4 0.99 0.99", "157 In4 157 0.7 2.21 2.21", "158 In3 158 0.8 2.10 2.10", "159 In4 159 0.5 1.99 1.99", "160 In4 160 0.9 0.71 0.52", "161 In4 161 0.9 1.90 1.89", "162 In3 162 0.4 0.31 0.31", "163 In4 163 0.6 1.95 1.95", "164 In4 164 2.0 0.90 0.90", "165 In4 165 0.8 1.21 1.21", "166 In4 131 2.7 0.89 none", "167 In4 167 0.4 2.13 1.98", "168 In4 168 1.4 1.91 1.91", "169 In4 169 0.4 1.62 1.62", "170 In3 88 2.1 0.00 none", "171 In4 171 0.9 1.78 1.78", "172 In4 172 0.8 0.50 0.23", "173 In3 173 1.1 1.65 1.57", "174 In3 174 1.4 0.26 0.26", "175 In4 175 0.9 0.53 0.44", "176 In4 176 0.3 2.76 2.73", "177 In4 177 1.3 1.11 1.05", "178 In4 178 0.6 1.31 1.31", "179 In3 153 2.5 0.19 none"], "after_a_plain_relaxation": {"mean_eV": 1.29, "standard_deviation_eV": 0.66, "mean_by_metals_eV": {"In3": "1.04 at 30 sites", "In4": "1.39 at 76 sites"}}}, "cell's_gap_eV": {"r²SCAN": 1.09, "HSE06": 1.99, "DD-PBE0": 2.61, "HISS": 2.88, "HSE06, relaxed": 2.06}, "lowest_at_charge_+2": [{"site": "O 88 (In4)", "its_metals_in_the_perfect_film_(and_how_many_O_each_has)": "In at 2.16 Å (5 O), In at 2.23 Å (6 O), In at 2.25 Å (6 O), In at 2.60 Å (6 O)", "film's_change": {"furthest_move": "O by 1.52 Å", "move_over_0.5_Å": "7 O and 3 In", "bonds_broken": "7 In–O", "bonds_made": "5 In–O"}, "atoms_within_3.5_Å_xyz": "O 0.62 1.32 0.39; O -2.02 -0.28 -0.41; In -1.32 1.76 -0.20; In 1.33 0.87 -1.60; In -0.92 -2.01 -0.94; O 0.49 -2.57 0.48; O -0.16 -0.83 -2.54; In 2.17 -1.66 1.03; O 2.79 -0.49 -0.76; O -0.53 1.87 -2.28; In 0.97 1.11 2.61; O 0.64 -0.94 3.20; O 2.82 0.12 1.96", "formation_energy_eV": {"r²SCAN": 0.93, "HSE06": 0.75, "DD-PBE0": 1.33, "HISS": 1.54, "HSE06, relaxed": 0.88}}, {"site": "O 97 (In4)", "its_metals_in_the_perfect_film_(and_how_many_O_each_has)": "In at 2.22 Å (6 O), In at 2.24 Å (6 O), In at 2.28 Å (6 O), In at 2.32 Å (5 O)", "film's_change": {"furthest_move": "O by 1.50 Å", "move_over_0.5_Å": "6 O and 2 In", "bonds_broken": "3 In–O", "bonds_made": "4 In–O"}, "atoms_within_3.5_Å_xyz": "O 1.04 -1.38 0.57; O -1.74 -0.42 1.22; In 0.73 -0.72 -2.16; In -0.87 -2.16 0.56; In -1.88 1.30 -0.75; O -0.44 2.35 0.28; O 1.77 0.88 -1.39; In 2.14 0.30 1.29; O -0.99 0.47 -2.50; O -0.88 -2.19 -1.59; In -1.19 1.42 2.24; O 0.79 1.01 2.77; In 1.28 2.93 -0.78", "formation_energy_eV": {"r²SCAN": 0.95, "HSE06": 0.9, "DD-PBE0": 1.47, "HISS": 1.82, "HSE06, relaxed": 1.01}}, {"site": "O 97 (In4)", "its_metals_in_the_perfect_film_(and_how_many_O_each_has)": "In at 2.22 Å (6 O), In at 2.24 Å (6 O), In at 2.28 Å (6 O), In at 2.32 Å (5 O)", "film's_change": {"furthest_move": "O by 1.51 Å", "move_over_0.5_Å": "6 O and 1 In", "bonds_broken": "3 In–O", "bonds_made": "3 In–O"}, "atoms_within_3.5_Å_xyz": "O 1.04 -1.41 0.61; O -1.81 -0.66 1.38; O -0.43 2.32 0.36; O 1.78 0.85 -1.35; In 0.73 -0.70 -2.19; In -0.84 -2.25 0.55; In 2.15 0.30 1.27; In -1.91 1.46 -0.83; In -1.19 1.17 2.17; O -0.97 0.53 -2.50; O -0.87 -2.17 -1.61; O 0.80 1.09 2.74; In 1.29 2.91 -0.77", "formation_energy_eV": {"r²SCAN": 0.99, "HSE06": 0.99, "DD-PBE0": 1.55, "HISS": 1.95, "HSE06, relaxed": 1.12}}], "lowest_at_charge_0,_from_249_starts": [{"site": "O 99 (In3)", "trapped_electrons": {"of_the_highest_filled_level": "In with 4 O has 17% (and gains 0.57 e), In with 4 O has 15% (and gains 0.45 e)", "closest_of_those_metals": "In–In at 2.79 Å, against 3.31 in the perfect film"}, "film's_change": {"furthest_move": "O by 0.80 Å", "move_over_0.5_Å": "1 O", "bonds_made": "2 In–O"}, "atoms_within_3.5_Å_xyz": "In -0.70 0.28 -1.58; In 0.48 1.80 0.45; In -2.04 -0.22 1.33; O -0.37 -1.30 2.22; O 2.26 -1.24 0.76; O -2.57 0.84 -0.56; O 1.17 -0.51 -2.56; O -1.32 1.54 2.15; O 2.38 1.85 -0.60; In 2.49 -1.48 -1.21; O 1.70 1.66 2.12; O -1.50 -1.47 -2.43; O 0.13 -3.22 -0.22; In 1.04 -2.77 1.66", "formation_energy_eV": {"r²SCAN": 2.59, "HSE06": 2.24, "DD-PBE0": 2.26, "HISS": 2.54, "HSE06, relaxed": 2.29}}, {"site": "O 86 (In4)", "trapped_electrons": {"of_the_highest_filled_level": "In with 3 O has 23% (and gains 0.70 e), In with 5 O has 11% (and gains 0.38 e)", "closest_of_those_metals": "In–In at 2.83 Å, against 3.47 in the perfect film"}, "film's_change": {"furthest_move": "In by 0.86 Å", "move_over_0.5_Å": "3 In and 2 O", "bonds_broken": "1 In–O", "bonds_made": "2 In–O"}, "atoms_within_3.5_Å_xyz": "In 0.75 -0.86 -1.14; In 0.78 -0.58 1.67; O -1.41 -1.05 1.93; In 0.68 2.63 0.44; O 1.06 1.51 2.12; In -2.76 -0.58 0.19; O -0.17 0.14 -2.84; O -0.45 2.62 -1.28; O -1.96 -2.32 -0.67; O -2.78 1.44 0.07; O 2.86 -0.89 -1.29; O 3.12 0.12 1.11; O 0.31 -2.58 -2.24; O 0.99 -2.71 1.93", "formation_energy_eV": {"r²SCAN": 2.82, "HSE06": 2.59, "DD-PBE0": 2.59, "HISS": 3.04, "HSE06, relaxed": 2.58}}], "level_(+2/0)_from_the_conduction_edge_eV": {"r²SCAN": 0.83, "HSE06": 0.74, "DD-PBE0": 0.46, "HISS": 0.5, "HSE06, relaxed": 0.7}, "methods_agree_on_its_sign": true, "notes": ["The defect was undone at 46 minima of charge +2, and the film gained under 0.05 eV at each."], "run_times": ["rough r²SCAN relaxations of a search, in our DFT code, 129 runs (179 atoms): 118 to 2,479 s each on 4 vCPUs (AMD EPYC, Intel Xeon).", "relaxations with a learned potential, and not DFT, 2 runs (179 atoms): 75 to 77 s each on one shared H100.", "anneals by molecular dynamics, and relaxations with a learned potential, and not DFT, 2 runs (179 atoms): 363 s each on one shared H100.", "r²SCAN single points at the search's sites, with the search for lower states, in our DFT code, 6 runs (179 atoms): 3,096 to 14,751 s each on 8 vCPUs (AMD EPYC, Intel Xeon).", "r²SCAN relaxation and single point, in our DFT code, 10 runs (179 atoms): 194 to 1,101 s each on 8 vCPUs (AMD EPYC, Intel Xeon).", "single points in HSE06, DD-PBE0, HISS, with the search for lower states, in our DFT code, 7 runs (179 atoms): 714 to 2,667 s each on 16 vCPUs (AMD EPYC, Intel Xeon).", "HSE06 relaxation and single point, in our DFT code, 4 runs (179 atoms): 596 to 4,208 s each on 16 vCPUs (AMD EPYC, Intel Xeon).", "r²SCAN relaxation and single point, in our DFT code (180 atoms): 15 s on one H200.", "single points in HSE06, DD-PBE0, HISS, with the search for lower states, in our DFT code (180 atoms): 36 s on one H200.", "HSE06 relaxation and single point, in our DFT code (180 atoms): 24 s on one H200.", "rough r²SCAN relaxations of a search, in our DFT code (180 atoms): 38 s on 8 vCPUs (AMD EPYC).", "single points in r²SCAN, HSE06, DD-PBE0, HISS, with the search for lower states, in our DFT code (180 atoms): 147 s on one H200.", "single points in HSE06, with the search for lower states, in our DFT code (180 atoms): 46 s on one H200.", "HSE06 relaxation and single point, in our DFT code, 6 runs (179 atoms): 23 to 32 s each on one H100.", "the whole cell's rough r²SCAN force constants, by finite differences, in our DFT code, 14 runs (179 atoms): 8,783 to 30,007 s each on 4 vCPUs (AMD EPYC, Intel Xeon).", "single points in HSE06, DD-PBE0, HISS, with the search for lower states, in our DFT code, 15 runs (179 atoms): 38 to 56 s each on one H100.", "r²SCAN saddle search and single point, in our DFT code, 12 runs (179 atoms): 253 to 1,306 s each on 8 vCPUs (AMD EPYC, Intel Xeon).", "HSE06 saddle search and single point, in our DFT code, 12 runs (179 atoms): 30 to 92 s each on one H100.", "the whole cell's rough r²SCAN force constants, by finite differences, in our DFT code, 4 runs (179 atoms): 148 to 221 s each on one H100.", "the molecule O₂ in each method, in our DFT code (2 atoms): 53 s on one H200."]}